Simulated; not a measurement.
{"formula": "Ti2GaN", "space_group": "P6_3/mmc", "property": "vacancy", "of": {"defect": "Ga vacancy", "charge": 0}, "method": {"name": "r²SCAN supercell, relaxed in a fixed cell", "program": "dft", "known_error": "In 25 pure metals the vacancy's energy was 0.3 eV from the measured one on average and up to 1.1 eV off; no alloy or metallic compound was checked, and of magnetic compounds only two oxides, whose O vacancies were 0.3 and 0.9 eV too high."}, "notes": ["It is in a supercell of 96 atoms that repeats every 10.4 Å.", "In the compound the chemical potential of Ga is at most its element's, and wherever it is lower, the vacancy costs less by as much."], "caution": "Some of these results are doubtful; see the notes after them.", "values": {"formation_energy_with_its_atom_put_in_its_element_eV": 2.79, "the_same_with_no_atom_moved_eV": 2.86, "element_as": "α-Ga (space group Cmce)", "change_of_net_moment_muB": null}, "structure": {"cell": {"a": 2.997, "c": 13.263}, "sites": [["Ti", "4f", "1/3", "2/3", 0.5869], ["Ga", "2c", "1/3", "2/3", 0.25], ["N", "2a", 0, 0, 0]], "relaxed_in": "r²SCAN", "starting_structure": "a calculated one from the Materials Project"}, "ground_state": {"method": "r²SCAN", "program": "dft", "energy_above_hull_meV_per_atom": 0, "magnetic_order": "none"}, "notes_on_the_results": {"notes": ["Relaxing moves the nearest atoms: 6 Ti by under 0.01 Å on average; 6 Ga by 0.07 Å inwards on average.", "A learned potential (PET-OMat) gave DFT its first guess, and found no other low minimum by pushing the atoms around this vacancy.", "It came out with a moment of 0.9 μB, which isn't settled, since r²SCAN gives false moments to some non-magnetic metals."]}, "run_times": {"this_property": ["The learned potential PET-OMat, relaxations of a supercell with a vacancy (95 atoms, 1 defect position): 33 s on 16 vCPUs (Intel Xeon).", "r²SCAN relaxation in a fixed cell, 3 runs (18 k-points): from 4.8 min (96 atoms, 4 steps) to 14 min (95 atoms, 4 steps) on 16 vCPUs (AMD EPYC), summing to 30 min.", "r²SCAN single point, 4 runs (95 atoms, spin-polarised): from 4.5 min (18 k-points) to 2.2 h (180 k-points) on 16 vCPUs, summing to 2.6 h.", "r²SCAN single point, 2 runs (8 atoms): 5 s (216 k-points) and 20 s (2,160 k-points) on 4 vCPUs.", "Together these used 49 vCPU-hours.", "Its runs, timed or not, include those on the perfect crystal, but not any shared ones behind its element's energy."]}}